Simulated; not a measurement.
{"formula": "LiF", "space_group": "Fm-3m", "property": "the optical frequencies, with the atoms that move in each", "method": {"name": "lattice dynamics at Γ, starting from the crystal as relaxed in PBE0", "program": "our DFT code", "run_in": "PBE0", "as_run": ["Our DFT code calculated the vibrations at Γ by perturbation theory in PBE0, for the relaxed crystal."], "in_general": "The harmonic frequencies at the zone centre of the primitive cell are calculated in the ground state's own method and magnetic order, for a metal or an insulator. They leave out the longitudinal shift, anharmonicity and the rest of the zone, so they can't show that a crystal is stable. Against 15 or more crystals' measurements, r²SCAN's and HSE06's highest frequency was typically 2 or 3% off, more if soft. Our DFT code gives the force constants, or VASP the forces on displaced atoms, from which our own scripts take them. The scripts impose the crystal's symmetry and the acoustic sum rule, and find the modes."}, "notes": ["Our DFT code calculated the vibrations at Γ by perturbation theory in PBE0, for the relaxed crystal."], "structure": {"cell": {"a": 4.009}, "sites": [["Li", "4a", 0, 0, 0], ["F", "4b", 0.5, 0.5, 0.5]], "relaxed_in": "PBE0", "starting_structure": "a measured one from the Crystallography Open Database"}, "values": {"lowest_optical_vibration_at_Γ_in_cm⁻¹": 290, "highest_vibration_at_Γ_without_the_longitudinal_shift_in_cm⁻¹": 290}, "notes_on_the_results": {"notes": ["Optical vibrations at Γ in cm⁻¹: 290 (×3). Its kinetic energy is 73% Li and 27% F. In a polar crystal these are the transverse frequencies.", "Each element's frequency in cm⁻¹, if one of its atoms moved in every primitive cell, all in step, with the other atoms held, as a root mean square over sites and directions: Li 248 and F 150. That leaves out the forces between an atom and its own copies, the nearest 2.8 Å away, so an atom that moved alone could be far faster. The root mean square of all the frequencies at Γ, with the three acoustic ones as zero, is 205 cm⁻¹."]}, "run_times": {"this_calculation": ["Our DFT code, PBE0 DFPT Γ-point phonons with their ground state (2 atoms, 8×8×8 k-mesh): 16 s on 16 vCPUs (Intel Xeon)."]}}